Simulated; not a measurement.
{"formula": "BiSn4Te7", "space_group": "P-3m1", "property": "Mössbauer parameters", "of": {"nucleus": "119Sn"}, "method": {"name": "r²SCAN+rVV10", "program": "dft", "known_error": "In our tests its isomer shifts missed 27 measured ones by 0.12 mm/s on average, and its splittings were typically a quarter off, and too large for tin(II)."}, "notes": ["The parameters are for atoms at rest. Velocities are for the γ ray of 23.87 keV. The splitting has the sign of eQVzz, for the excited level's tabulated quadrupole moment Q of −132 mb (Stone, IAEA, INDC(NDS)-0833, 2021). A site's number counts its element's sites in the structure's order.", "The isomer shift is against CaSnO₃ or SnO₂, from the density at the nucleus by a straight line that is fitted to the measured shifts of 27 sites. How well it ranks similar crystals hasn't been tested.", "Spin–orbit coupling is left out, which can move the gradients at and beside Bi, Sn and Te. In our tests it moved some heavy elements' by next to nothing, and Bi's in Bi₂Se₃ by over half."], "values": {"sites": {"Sn1": {"isomer_shift_mm_per_s": 2.99, "quadrupole_splitting_mm_per_s": 0.04, "Vzz_1e21_V_per_m2": -0.48, "asymmetry": 0, "Vzz_axis": "along c"}, "Sn2": {"isomer_shift_mm_per_s": 2.56, "quadrupole_splitting_mm_per_s": -0.02, "Vzz_1e21_V_per_m2": 0.21, "asymmetry": 0, "Vzz_axis": "along c"}}, "mean_isomer_shift_mm_per_s": 2.78}, "structure": {"cell": {"a": 4.295, "c": 24.372}, "sites": [["Bi", "1a", 0, 0, 0], ["Sn", "2d", "1/3", "2/3", 0.1683], ["Sn", "2d", "1/3", "2/3", 0.4212], ["Te", "1b", 0, 0, 0.5], ["Te", "2c", 0, 0, 0.2344], ["Te", "2d", "1/3", "2/3", 0.6456], ["Te", "2d", "1/3", "2/3", 0.9213]], "relaxed_in": "r²SCAN+rVV10", "starting_structure": "a calculated one from the Alexandria database"}, "ground_state": {"method": "r²SCAN+rVV10", "program": "dft", "energy_above_hull_meV_per_atom": 9, "magnetic_order": "none"}, "notes_on_the_results": {"notes": ["At Sn1, a coarser mesh of k-points changes the quadrupole splitting by 0.01 mm/s.", "By Löwdin's projections, Sn1's valence shell holds 1.75 s and 2.11 p electrons, of which the p orbital along the axis of Vzz holds 0.73 electrons, and the two across it 0.69 each on average; Sn2's valence shell holds 1.64 s and 2.20 p electrons, of which the p orbital along the axis of Vzz holds 0.74 electrons, and the two across it 0.73 each on average. These counts move charge from anions to cations, so they compare only between sites with like neighbours, and to about 0.03 electron. In our tests an imbalance of under 0.2 electron followed the gradient poorly. In a few test crystals an s electron was worth about +3.6 mm/s of shift, and a p electron −0.4."]}, "run_times": {"this_property": ["r²SCAN+rVV10 single point with electric field gradients, 2 runs (12 atoms): 10 s (288 k-points) and 23 s (576 k-points) on 16 vCPUs (AMD EPYC).", "r²SCAN+rVV10 single point (12 atoms, 288 k-points): 17 s on 16 vCPUs (AMD EPYC).", "Together these used 13 vCPU-minutes."]}}